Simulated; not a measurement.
{"formula": "WSe2", "space_group": "P6_3/mmc", "property": "the electronic and static permittivities, Born charges and optical vibrations at Γ", "method": {"name": "the dielectric response, starting from the crystal as relaxed in HSE06+D3", "program": "our DFT code", "run_in": "HSE06+D3", "as_run": ["Our DFT code calculated the response to a field and the vibrations at Γ by perturbation theory in HSE06+D3, for the relaxed crystal. The force constants come from a coarser k-mesh than usual, and are corrected by the change that r²SCAN shows between the two."], "by_quantity": ["birefringence: HSE06+D3, of the electrons alone, at long wavelengths; in size", "refractive index: HSE06+D3, of the electrons alone, at long wavelengths"], "in_general": "Perturbation theory gives the electronic permittivity and, except in most magnets, the Born charges. Where it can't take the ground state's functional, another stands in. Harmonic vibrations give the ions' part. Against measurements, r²SCAN's electronic permittivity was typically 5% off (HSE06's 2%), at worst 31% high or 66% low, and the top frequency 3%. Across 120 crystals, r²SCAN's static permittivity was typically 4% off below 20, and 21% above. Our DFT code gives the electrons' response and force constants. A repeat uses VASP. Our own scripts take slopes where runs give only forces or Berry phases, impose symmetry and sum rules, find the modes, and apply Gonze and Lee's formulas."}, "notes": ["Our DFT code calculated the response to a field and the vibrations at Γ by perturbation theory in HSE06+D3, for the relaxed crystal. The force constants come from a coarser k-mesh than usual, and are corrected by the change that r²SCAN shows between the two."], "structure": {"cell": {"a": 3.236, "c": 12.522}, "sites": [["W", "2c", "1/3", "2/3", 0.25], ["Se", "4f", "1/3", "2/3", 0.6168]], "relaxed_in": "HSE06+D3", "starting_structure": "a measured one from the Crystallography Open Database"}, "values": {"electronic_permittivity": 12.21, "static_permittivity": 12.4, "refractive_index": 3.494, "birefringence": 1.005, "lowest_optical_vibration_at_Γ_in_cm⁻¹": 32, "highest_vibration_at_Γ_without_the_longitudinal_shift_in_cm⁻¹": 329, "highest_vibration_at_Γ_with_the_longitudinal_shift_in_cm⁻¹": 329}, "notes_on_the_results": {"notes": ["Electronic permittivity ε∞, with the ions held: 14.41 in the plane of a and b and 7.80 along c, with a mean of 12.21. Well below the gap and above the vibrations, the mean gives a refractive index of 3.494, and the birefringence is 1.005, with the lower index for a field along c.", "Born charges in e, as means over directions: W −1.18 (principal values −1.34, −1.34 and −0.85), Se +0.59.", "Static permittivity, with the ions free and the cell held: 14.7 in the plane of a and b and 7.86 along c, with a mean of 12.4. Of the 0.20 that the ions add to the mean, 0.18 comes from the vibration at 262 cm⁻¹ (kinetic energy 54% Se and 46% W) and 0.02 from that at 325 cm⁻¹ (54% Se and 46% W). The polar vibrations' mean frequency, weighted by what each adds and taken over inverse squares, is 267 cm⁻¹.", "Optical vibrations at Γ, without the longitudinal shift, in cm⁻¹: 32 (×2), 53, 184 (×2), 187 (×2), 261, 262 (×2), 262* (×2), 270, 325*, 329. Those marked * are infrared-active. The lowest one's kinetic energy is 54% W and 46% Se, and the highest one's 56% Se and 44% W. With the field that a long polar wave brings, the polar vibrations reach 327 cm⁻¹ at most, so the highest frequency is still the 329 of one that isn't polar."]}, "run_times": {"this_calculation": ["Our DFT code, HSE06+D3 DFPT Γ-point phonons with their ground state (6 atoms, 128 k-points): 3.8 min on 16 vCPUs (Intel Xeon).", "Our DFT code, r²SCAN DFPT Γ-point phonons with their ground state (6 atoms, 128 k-points): 49 s on 4 vCPUs (Intel Xeon).", "Our DFT code, r²SCAN DFPT Γ-point phonons with their ground state (6 atoms, 243 k-points): 9 s on 16 vCPUs (AMD EPYC).", "Our DFT code, HSE06 single point (6 atoms, 72 k-points): 7 s on 16 vCPUs (AMD EPYC).", "Our DFT code, HSE06 DFPT permittivity and Born charges with their ground state (6 atoms, 72 k-points, 576-point k-mesh for the field's response in a reduced basis, 50-point k-mesh for the exact exchange in that response): 8.1 min on 32 vCPUs (Intel Xeon).", "Together these used 5.5 vCPU-hours."]}}